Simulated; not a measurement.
{"material": "amorphous Al₅₄Si₄₆ oxide", "family": "amorphous high-κ oxides", "design": {"base": "Al", "second": "Si", "second_percent": 46, "third": null, "third_percent": 0, "fourth": null, "fourth_percent": 0, "nitrogen": 0}, "nominal_atomic_percent": {"Al": 19.78, "O": 63.37, "Si": 16.85}, "method": "One cell of this glass, which learned potentials quenched from the melt and DFT then relaxed. One cell's values scatter about the glass's. Springs kept the hot anions from pairing. So fast a quench leaves more disorder than a real glass has, and the composition may really crystallise or unmix. VASP then calculated the cells in r²SCAN+rVV10 at one k-point, without spin. A cell counts as relaxed if no force is over 0.15 eV/Å. A learned potential proposes how the ions follow a strain or a field, and directions in which it slides are pinned. That can leave one cell's modulus a fifth too high. The moduli are Voigt's averages, an upper bound. Neighbours are counted within 1.32 times the cation's usual distance to its three nearest anions, and their means are over the cations. The mean bond length averages each kind of bond's median. The formation energy is from the elements' crystals and molecules, whose runs had their own cutoff and k-meshes, with no correction. The electrons' responses are plain r²SCAN's. The spectrum is of independent electrons on a finer mesh, with the empty bands raised by HSE06's shift. Tauc's line is fitted where α is 30,000 to 200,000 per cm, and no gap is given where it ends well below the cells' lowest transitions. The index is at 633 nm, from ε∞ in a finite field, with that spectrum's dispersion.", "check_against_measurements": {"summary": "Against measurements on dense films and bulk glasses of oxides and oxynitrides, this method's mean error, and its root-mean-square error in a change, were: density 1% low and 5% (45 cases); Young's modulus 18% low and 21% (29 cases); index 1% high and 3% (34 cases); dielectric constant κ 3% low and 37% (76 cases); Tauc gap 13% low and 23% (31 cases, and 1 with no value). Over amorphous materials of all sorts, they were 1% high and 2% for 50 bond lengths, and 1% high and 13% for 53 coordination numbers. No formation energy or thermal conductivity was compared.", "properties": {"density": {"bar": "met", "least_change_taken_as_resolved": "12%"}, "Young's modulus": {"bar": "missed, with an error in a change of 21% (23% among films), against a bar of 11% and 64% for predicting no change", "least_change_taken_as_resolved": "26%"}, "refractive index": {"bar": "missed, with an error in a change of 4.1% among films, against a bar of 3.5% and 19% for predicting no change", "least_change_taken_as_resolved": "7%"}, "dielectric constant κ": {"bar": "missed, with an error in a change of 37% (45% among films), against a bar of 15% and 90% for predicting no change", "least_change_taken_as_resolved": "57%"}, "Tauc gap": {"bar": "missed, with an error in a change of 23%, against a bar of 9% and 39% for predicting no change", "least_change_taken_as_resolved": "26%"}, "mean bond length": {"bar": "missed, with an error in a change of 2.7% among films, against a bar of 2% and 22% for predicting no change", "least_change_taken_as_resolved": "4%"}, "mean coordination number": {"bar": "missed, with an error in a change of 13% (15% among films), against a bar of 10% and 69% for predicting no change", "least_change_taken_as_resolved": "17%"}}}, "atoms_in_the_cell": {"Al": 20, "O": 64, "Si": 17}, "density_g_per_cm3": 2.711, "youngs_modulus_gpa": 107.722, "mean_coordination": 4.189, "mean_bond_length_angstrom": 1.722, "formation_energy_ev_per_atom": -3.068, "static_dielectric_constant": 5.683, "refractive_index": 1.579, "tauc_gap_ev": 6.393, "bulk_modulus_gpa": 70.654, "shear_modulus_gpa": 43.231, "electronic_dielectric_constant": 2.462, "hse06_gap_between_levels_at_gamma_ev": 5.631, "failures": [], "structure_from_the_learned_potential": {"cubic_cell_side_angstrom": 10.817, "positions_angstrom": {"Al": [[7.009, 0.024, 4.943], [8.793, 0.239, 2.203], [10.527, 5.046, 3.926], [10.383, 8.351, 3.726], [1.377, 4.144, 10.447], [6.943, 4.807, 4.246], [0.467, 4.043, 7.292], [10.488, 9.473, 0.817], [4.99, 6.775, 4.451], [1.888, 10.726, 4.887], [0.955, 8.28, 6.414], [1.699, 2.494, 3.688], [4.71, 3.801, 3.15], [8.327, 3.236, 8.688], [3.268, 3.039, 5.752], [2.771, 10.544, 1.562], [6.679, 2.434, 2.066], [9.948, 5.543, 9.829], [3.468, 9.87, 7.374], [0.036, 10.366, 7.623]], "O": [[0.767, 2.391, 10.632], [3.851, 6.048, 5.515], [0.715, 2.403, 7.95], [3.093, 7.492, 10.055], [1.977, 1.756, 2.07], [4.039, 0.119, 0.459], [4.901, 3.022, 1.548], [0.646, 3.804, 3.271], [6.738, 6.622, 4.964], [6.417, 0.188, 9.929], [5.635, 7.2, 9.485], [5.388, 5.402, 3.393], [3.052, 4.103, 10.722], [4.084, 0.063, 8.585], [2.281, 6.331, 1.476], [7.236, 0.869, 1.857], [9.992, 1.497, 1.818], [5.709, 4.509, 10.417], [6.838, 8.8, 0.373], [2.247, 1.687, 5.316], [9.953, 0.301, 6.401], [0.898, 8.942, 4.768], [8.608, 0.329, 4.092], [8.085, 7.298, 7.095], [9.874, 9.48, 2.492], [2.694, 8.817, 1.519], [8.178, 9.324, 8.877], [4.854, 3.043, 6.328], [0.148, 5.248, 0.541], [7.592, 3.724, 1.333], [3.714, 5.786, 8.164], [6.896, 1.299, 6.087], [6.316, 3.156, 3.643], [8.399, 4.619, 9.862], [3.264, 3.457, 3.992], [3.991, 8.267, 7.661], [8.752, 4.832, 4.201], [10.322, 8.649, 7.468], [0.422, 0.779, 4.149], [7.112, 9.213, 5.55], [0.206, 0.148, 9.207], [4.821, 7.21, 1.166], [7.309, 3.974, 5.879], [10.596, 4.805, 5.72], [0.182, 7.838, 0.638], [6.767, 2.899, 8.16], [7.253, 6.303, 0.651], [4.679, 2.185, 9.87], [9.181, 7.722, 4.767], [2.247, 4.25, 6.655], [1.009, 10.685, 0.871], [9.49, 2.545, 5.16], [9.462, 7.073, 9.338], [1.652, 9.856, 7.052], [9.275, 2.049, 9.452], [5.585, 0.004, 3.95], [1.605, 6.762, 6.775], [8.938, 10.263, 0.338], [9.331, 3.918, 7.405], [2.998, 10.536, 3.37], [0.043, 6.622, 2.984], [4.545, 8.334, 3.931], [3.588, 10.159, 5.633], [0.516, 4.778, 8.989]], "Si": [[7.196, 4.752, 0.206], [9.039, 3.987, 5.741], [4.328, 9.892, 4.172], [0.685, 6.558, 1.44], [3.256, 7.516, 0.858], [4.519, 3.459, 10.798], [6.118, 7.385, 0.213], [7.568, 9.93, 10.281], [8.944, 8.059, 8.217], [9.842, 0.998, 4.97], [4.8, 0.567, 9.93], [7.775, 7.773, 5.556], [4.138, 7.205, 8.839], [10.808, 1.738, 9.213], [0.63, 1.441, 1.239], [2.901, 5.797, 6.755], [6.381, 2.702, 6.623]]}}, "structure_relaxed_by_dft": {"cubic_cell_side_angstrom": 10.773, "positions_angstrom": {"Al": [[6.98, 0.036, 4.929], [8.756, 0.232, 2.178], [10.485, 5.019, 3.899], [10.337, 8.314, 3.705], [1.372, 4.132, 10.408], [6.907, 4.777, 4.212], [0.467, 4.047, 7.263], [10.45, 9.429, 0.796], [4.967, 6.746, 4.394], [1.87, 10.654, 4.867], [0.936, 8.226, 6.387], [1.668, 2.445, 3.681], [4.674, 3.756, 3.144], [8.289, 3.244, 8.667], [3.236, 2.993, 5.746], [2.75, 10.539, 1.548], [6.645, 2.398, 2.068], [9.919, 5.543, 9.809], [3.453, 9.815, 7.338], [0.031, 10.306, 7.594]], "O": [[0.756, 2.39, 10.576], [3.836, 6.023, 5.469], [0.701, 2.398, 7.901], [3.1, 7.441, 10.017], [1.981, 1.737, 2.047], [4.028, 0.14, 0.45], [4.882, 2.984, 1.543], [0.639, 3.77, 3.244], [6.706, 6.59, 4.918], [6.388, 0.217, 9.859], [5.654, 7.158, 9.461], [5.355, 5.358, 3.355], [3.041, 4.112, 10.696], [4.053, 0.083, 8.527], [2.298, 6.309, 1.51], [7.192, 0.835, 1.815], [9.936, 1.51, 1.806], [5.702, 4.509, 10.404], [6.816, 8.798, 0.384], [2.218, 1.643, 5.328], [9.916, 0.273, 6.357], [0.896, 8.906, 4.744], [8.562, 0.337, 4.062], [8.023, 7.252, 7.07], [9.831, 9.44, 2.471], [2.683, 8.807, 1.498], [8.128, 9.307, 8.821], [4.824, 3.021, 6.308], [0.156, 5.22, 0.559], [7.566, 3.703, 1.368], [3.736, 5.741, 8.125], [6.888, 1.294, 6.093], [6.278, 3.114, 3.645], [8.385, 4.601, 9.855], [3.233, 3.402, 3.988], [4.019, 8.229, 7.635], [8.713, 4.81, 4.169], [10.264, 8.596, 7.432], [0.422, 0.784, 4.104], [7.073, 9.18, 5.525], [0.2, 0.139, 9.172], [4.821, 7.192, 1.184], [7.269, 3.966, 5.855], [10.557, 4.804, 5.69], [0.198, 7.796, 0.625], [6.726, 2.919, 8.149], [7.255, 6.291, 0.696], [4.646, 2.205, 9.8], [9.148, 7.689, 4.759], [2.238, 4.223, 6.631], [0.996, 10.648, 0.853], [9.458, 2.538, 5.154], [9.388, 7.059, 9.329], [1.643, 9.79, 7.032], [9.217, 2.026, 9.404], [5.557, 0.041, 3.937], [1.605, 6.724, 6.767], [8.918, 10.234, 0.316], [9.289, 3.927, 7.383], [2.975, 10.502, 3.352], [0.048, 6.597, 2.984], [4.547, 8.309, 3.869], [3.57, 10.087, 5.601], [0.519, 4.777, 8.956]], "Si": [[7.188, 4.74, 0.242], [8.997, 3.985, 5.72], [4.31, 9.861, 4.138], [0.701, 6.528, 1.448], [3.257, 7.496, 0.867], [4.504, 3.458, 10.758], [6.121, 7.369, 0.236], [7.538, 9.922, 10.231], [8.884, 8.027, 8.184], [9.802, 0.995, 4.939], [4.774, 0.587, 9.871], [7.732, 7.735, 5.531], [4.159, 7.158, 8.807], [10.755, 1.73, 9.164], [0.618, 1.446, 1.225], [2.905, 5.761, 6.723], [6.353, 2.7, 6.612]]}}, "run_times": ["melt and quench on the learned potential PET-MAD-S 1.6 (with VASP's single points, to correct its pressure), 6 runs (101 atoms): 6,151 to 7,546 s each on 4 vCPUs (AMD EPYC).", "r²SCAN+rVV10 relaxation in VASP, 6 runs (101 atoms): 190 to 392 s each on 16 vCPUs (AMD EPYC, Intel Xeon).", "r²SCAN response to a field in VASP, 4 runs (101 atoms): 513 to 1,297 s each on 16 vCPUs (AMD EPYC, Intel Xeon).", "r²SCAN+rVV10 force constants in VASP, 4 runs (101 atoms): 355 to 658 s each on 16 vCPUs (AMD EPYC).", "r²SCAN+rVV10 elastic constants in VASP, 5 runs (101 atoms): 469 to 1,072 s each on 16 vCPUs (AMD EPYC, Intel Xeon).", "HSE06 levels in VASP, 4 runs (101 atoms): 97 to 176 s each on 16 vCPUs (AMD EPYC, Intel Xeon).", "r²SCAN optical spectrum in VASP, 4 runs (101 atoms): 340 to 566 s each on 16 vCPUs (AMD EPYC).", "r²SCAN+rVV10 elastic constants in VASP, with no result: 901 s on 16 vCPUs (AMD EPYC)."]}